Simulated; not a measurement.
{"title": "On LiF(100), WCl₆ hands one Cl to one Li atom, and leaves with one of the surface's halogen atoms", "sort": "barrier of a ligand exchange", "process": "A model of a step in thermal atomic layer etching. Materials and reagents are varied systematically, so this pair needn't be a known or workable etch.", "equation": "F* + WCl₆ → Cl* + WFCl₅", "notation": "A star marks what is bound to the surface. Each gas is the one written molecule, though some would condense or form dimers, as those of Al and Ga do strongly.", "surface": "LiF(100). The reacting atom is one of the top Li atoms, chosen for its low coordination. It starts with 5 F as neighbours, of which no F is terminal. Only paths that hand the ligand to that atom were searched.", "series": [{"series": "On fluorides and fluorinated surfaces, WCl₆ hands one Cl to a metal atom, and leaves with one of the surface's halogen atoms", "what_changes": "the surface", "here": "LiF(100)"}, {"series": "On LiF(100), a reagent hands one Cl to one Li atom, and leaves with one of the surface's halogen atoms", "what_changes": "the reagent", "here": "WCl₆"}], "method": {"slab": "The slab was cut from the crystal, at r²SCAN+rVV10's lattice, as a stoichiometric and nonpolar one whose ending the learned potential PET-MAD chose. Both its sides were relaxed in r²SCAN+rVV10 before its lowest atoms were held. For this record DFT relaxed all but the 60 held atoms of the slab's 150 (Li₇₅F₇₅), in a periodic cell of 11.58 by 11.58 Å at 118° (1.18 nm²) that is 27.5 Å high.", "dft": "Plane-wave PAW DFT, with a cutoff of 570 eV (around which the plane waves fade out), the Γ point alone, Gaussian smearing of 0.02 eV and a dipole correction. Each gas is one molecule in a box, at the same cutoff. Structures were converged on r²SCAN+rVV10's own forces, to 0.03 eV/Å unless a doubt says otherwise, by our optimiser, in which a learned potential only chooses the next point. Each energy is then a single point with a search for lower electronic states, magnetic ones included. The values in HSE06-D3(BJ), rev-vdW-DF2 and RPBE are such single points on r²SCAN+rVV10's structures, and not those methods' own minima or saddles. RPBE has no dispersion term, so can put a state that dispersion binds, as it does a large adsorbed molecule, far too high.", "search": "Paths were searched with the potential PET-MAD (PET-MAD-S 1.6, learned from r²SCAN without spin), with D3(BJ) added. From 96 choices of reacting atoms it relaxed 224 poses with the bonds half made, tried to climb from 32 of them to saddles, and drove the bonds from 20 other starts, and found 13 paths, repeats included. The choices were of these sorts: W goes to a bridging F of the same Li atom; W goes to a bridging F that isn't bonded to that Li atom. 4 of the lowest paths were then tried in DFT. The record gives one that runs downhill from the gas if there is one, and otherwise the lowest, preferring those without side reactions. Each saddle has a negative curvature in DFT, and was followed down on both sides. A lower path, or another reaction altogether, may exist. Any barrier between the gas and the path's start wasn't searched for in DFT. Where a path's products lie above its saddle, it was ranked mostly by their energy in the potential. The potential also searched for deeper bound states, from about 30 starts in which the ligand had already passed. By the potential, none was deep enough for its rise to the products to exceed the path's largest.", "zero_point_terms": "They are harmonic, from the vibrations of 8 atoms at and around the reacting bonds, with all the others held. None is given for a value whose free molecule isn't wholly among those atoms.", "warnings": "The optimiser's points go through the program's interface for dynamics, which can warn of a trajectory's energy whenever the search jumps to an unrelated structure. A real change of electronic state at a given structure shows against its single point, and is then listed as a doubt."}, "known_errors": ["This sort missed our check against the temperatures at which chlorosilanes begin to exchange Cl for F on fluoride powders, which tests only an order. Over 14 cases, the path's highest point over the free reagent in r²SCAN+rVV10 put 16 of 22 like pairs (73%) in the measured order, where the mark was 75% and chance gives 50%. No other reagent or sort of surface was tested. Si(CH₃)₄, which doesn't react, lay above SiCl₄ on 5 of the 5 fluorides that have both values, where the mark was 5 of 6. No single step's measured barrier was found.", "A search with twice the effort and another seed led DFT to a highest saddle or a product over 0.1 eV lower in 8 of 28 repeated cases (by up to 1.19 eV), and to another sort of outcome in 3. On bare oxides alone, it found a lower one in 4 of 7. A finer k-mesh changed 14 cases' energies by 0.003 eV on average (0.4% of their mean size), and by at most 0.01.", "Molecules and crystals passed our check of the changes between like cases, against measured or tabulated enthalpies, which include the vibrations that these energies lack. r²SCAN+rVV10's mean errors, with their shares of the enthalpies' mean size, were 0.17 eV (5%) for 19 sublimations of halides, 0.10 eV (9%) for 13 gaseous dimers and adducts, 0.31 eV (33%) for 9 gas reactions that each exchange two to four F for Cl (half of it from InF₃ alone) and 0.33 eV (35%) for 4 reactions that form gaseous acetylacetonates. In the first two groups its values mostly lie above the enthalpies. On r²SCAN+rVV10's structures the four shares were 4, 8, 50 and 52% in HSE06-D3(BJ); 11, 10, 39 and 46% in rev-vdW-DF2; 43, 42, 41 and 53% in RPBE; 4, 5, 35 and 24% in ωB97M-V.", "Energies are electronic ones, extrapolated to no smearing, with no zero-point, thermal or entropy terms and no spin–orbit coupling. They hold for this slab and coverage, and the slab's size wasn't varied for this case."], "doubts": ["Some of these results are doubtful; see the notes after them."], "reacting_bonds": {"site_and_mechanism": "W goes to a bridging F of the same Li atom", "bonds_to_form": ["Cl157–Li52", "W151–F122"], "bonds_to_break": ["W151–Cl157"], "bonds_free_to_break_or_stay": ["F122–Li50", "F122–Li52", "F122–Li58", "F122–Li74", "F122–Li75"]}, "outcome": "One saddle was found on the path.", "values": [{"quantity": "barrier", "definition": "The energy of the saddle less that of the adsorbed complex. The path itself starts 0.78 eV above the latter, and no barrier between those two was calculated.", "eV": {"r²SCAN+rVV10": 1.25, "HSE06-D3(BJ)": 1.19, "rev-vdW-DF2": 1.28, "RPBE": 1.5}, "agreement": "The slab's 3 methods with dispersion span 0.09 eV, or 7% of r²SCAN+rVV10's value.", "zero_point_term_to_add_eV": {"r²SCAN+rVV10": 0.01}}, {"quantity": "saddle's energy from the gas", "definition": "The energy of the saddle less that of the reactants apart. It's negative where the saddle lies below the gas's level.", "eV": {"r²SCAN+rVV10": 0.8, "HSE06-D3(BJ)": 0.42, "rev-vdW-DF2": 0.94, "RPBE": 1.78}, "agreement": "The slab's 3 methods with dispersion agree on the sign, and span 0.52 eV, or 65% of r²SCAN+rVV10's value. RPBE, without dispersion, has the same sign as r²SCAN+rVV10."}, {"quantity": "reverse barrier", "definition": "The energy of the saddle less that of the path's end.", "eV": {"r²SCAN+rVV10": 1.3, "HSE06-D3(BJ)": 1.29, "rev-vdW-DF2": 1.19, "RPBE": 1.32}, "agreement": "The slab's 3 methods with dispersion span 0.11 eV, or 8% of r²SCAN+rVV10's value.", "zero_point_term_to_add_eV": {"r²SCAN+rVV10": 0.01}}, {"quantity": "largest rise", "definition": "Each method's own largest rise from one state to a later one, between the reactants and the products, among the states that it calculated. In r²SCAN+rVV10 it's from the adsorbed complex to the saddle.", "eV": {"r²SCAN+rVV10": 1.25, "HSE06-D3(BJ)": 1.19, "rev-vdW-DF2": 1.28, "RPBE": 1.78}, "agreement": "The slab's 3 methods with dispersion span 0.09 eV, or 7% of r²SCAN+rVV10's value.", "zero_point_term_to_add_eV": {"r²SCAN+rVV10": 0.01}}, {"quantity": "adsorption energy", "definition": "The energy of the adsorbed complex less that of the reactants apart. It's negative where the gas binds, before it reacts. Only places near the reacting sites were searched.", "eV": {"r²SCAN+rVV10": -0.45, "HSE06-D3(BJ)": -0.77, "rev-vdW-DF2": -0.33, "RPBE": 0.27}, "agreement": "The slab's 3 methods with dispersion agree on the sign, and span 0.44 eV, or 98% of r²SCAN+rVV10's value. RPBE, without dispersion, has the opposite sign to r²SCAN+rVV10."}, {"quantity": "reaction energy", "definition": "The energy of the products apart less that of the reactants apart. It's negative where the step releases energy. The surface after was relaxed from this path's end, and may not be in its lowest form.", "eV": {"r²SCAN+rVV10": 0.03, "HSE06-D3(BJ)": -0.03, "rev-vdW-DF2": 0.17, "RPBE": 0.2}, "agreement": "The slab's 3 methods with dispersion lie on both sides of zero, and span 0.20 eV."}, {"quantity": "reaction energy before anything leaves", "definition": "The energy of the path's end less that of the reactants apart.", "eV": {"r²SCAN+rVV10": -0.5, "HSE06-D3(BJ)": -0.87, "rev-vdW-DF2": -0.25, "RPBE": 0.45}, "agreement": "The slab's 3 methods with dispersion agree on the sign, and span 0.62 eV, or 124% of r²SCAN+rVV10's value. RPBE, without dispersion, has the opposite sign to r²SCAN+rVV10."}, {"quantity": "desorption energy of what leaves", "definition": "The energy of the products apart less that of the path's end. It includes the surface's relaxation afterwards, and no barrier to it was searched for.", "eV": {"r²SCAN+rVV10": 0.53, "HSE06-D3(BJ)": 0.84, "rev-vdW-DF2": 0.41, "RPBE": -0.26}, "agreement": "The slab's 3 methods with dispersion agree on the sign, and span 0.43 eV, or 81% of r²SCAN+rVV10's value. RPBE, without dispersion, has the opposite sign to r²SCAN+rVV10."}], "notes": ["The bond W151–F122 is already made at the path's start, so the reagent is chemically bound there, and any barrier to that bond's forming is unknown.", "No rate is given, since the barrier or the vibrations that were calculated don't support one."], "states": {"about": "All of these are r²SCAN+rVV10's, unless a key names another method. An atom's number is its place in the cell, and a bonded neighbour is any atom within about 1.3 times the sum of the covalent radii, which at a saddle can be a mere contact. Energies count from the surface before the step, with any arriving gas far away. An imaginary wavenumber is from DFT's curvature along a direction that the optimiser's model gave, so its size is a lower limit. A slab's gap and edges are those of the whole thin slab at its k-points, surface states and underside included, so they aren't the material's own. Where a molecule has no bound empty level, its LUMO is a state of its box. The dipole is the whole cell's, and is positive where its positive end is on top.", "in_order": [{"state": "the surface before the step", "is": "a minimum", "lengths_Å": {"F122–Li50": 2.0, "F122–Li52": 1.99, "F122–Li58": 1.99, "F122–Li74": 1.99, "F122–Li75": 1.98}, "bonded_neighbours_Å": {"Li50": "F110 1.99, F120 1.99, F119 1.99, F112 1.99, F122 2.00, F80 2.00", "Li52": "F110 1.95, F129 1.99, F124 1.99, F122 1.99, F123 1.99", "Li58": "F112 1.95, F127 1.98, F132 1.99, F122 1.99, F129 1.99", "Li74": "F119 1.95, F135 1.98, F124 1.99, F133 1.99, F122 1.99", "Li75": "F120 1.95, F122 1.98, F132 1.98, F125 1.99, F133 1.99", "F122": "Li75 1.98, Li58 1.99, Li52 1.99, Li74 1.99, Li50 2.00"}, "bader_charges_e": {"Li50": 0.91, "Li52": 0.92, "Li58": 0.92, "Li74": 0.92, "Li75": 0.92, "F122": -0.91}, "gap_eV": {"r²SCAN+rVV10": 7.77, "HSE06-D3(BJ)": 8.75}, "band_edges_from_the_vacuum_eV": {"r²SCAN+rVV10": {"highest_filled": -8.18, "lowest_empty": -0.41}, "HSE06-D3(BJ)": {"highest_filled": -9.27, "lowest_empty": -0.53}}, "dipole_e_Å": -0.02}, {"state": "the arriving gas", "is": "a molecule of WCl₆", "lengths_Å": {"W151–Cl157": 2.29}, "bonded_neighbours_Å": {"W151": "Cl156 2.29, Cl154 2.29, Cl153 2.29, Cl152 2.29, Cl157 2.29, Cl155 2.29", "Cl157": "W151 2.29"}, "bader_charges_e": {"W151": 2.55, "Cl157": -0.42}, "homo_lumo_gap_eV": {"r²SCAN+rVV10": 2.4, "HSE06-D3(BJ)": 3.2}}, {"state": "the adsorbed complex", "is": "a minimum off the path, the lowest that was found with the gas whole, which may lie at another site", "energy_eV": -0.45, "lengths_Å": {"W151–Cl157": 2.29, "Cl154–Li53": 2.83, "Cl155–Li46": 2.85}, "bonded_neighbours_Å": {"Li46": "F107 1.95, F124 1.98, F121 1.99, F130 1.99, F135 1.99, Cl155 2.85", "Li53": "F109 1.95, F124 1.98, F121 1.99, F123 1.99, F126 2.00, Cl154 2.83", "W151": "Cl156 2.29, Cl153 2.29, Cl157 2.29, Cl152 2.29, Cl154 2.29, Cl155 2.29", "Cl154": "W151 2.29, Li53 2.83", "Cl155": "W151 2.29, Li46 2.85", "Cl157": "W151 2.29"}, "bader_charges_e": {"Li46": 0.91, "Li53": 0.91, "W151": 2.55, "Cl154": -0.43, "Cl155": -0.43, "Cl157": -0.43, "sum over the atoms from the gas": -0.02}, "gap_eV": {"r²SCAN+rVV10": 2.34, "HSE06-D3(BJ)": 3.17}, "dipole_e_Å": 0.0, "other_bonds_since_the_reactants": "Li46–Cl155 and Li53–Cl154 formed"}, {"state": "the path's start", "is": "a minimum", "energy_eV": 0.33, "lengths_Å": {"Cl157–Li52": 4.03, "W151–F122": 2.16, "W151–Cl157": 2.36, "F122–Li50": 3.19, "F122–Li52": 2.3, "F122–Li58": 2.31, "F122–Li74": 2.34, "F122–Li75": 2.34}, "other_bonds_since_the_reactants": "Li52–Cl156, Li58–Cl152, Li74–Cl157 and Li75–Cl155 formed"}, {"state": "the saddle", "is": "a saddle", "energy_eV": 0.8, "lengths_Å": {"Cl157–Li52": 2.65, "W151–F122": 1.95, "W151–Cl157": 2.59, "F122–Li50": 3.99, "F122–Li52": 3.09, "F122–Li58": 1.82, "F122–Li74": 3.84, "F122–Li75": 2.85}, "angles_deg": {"W151–Cl157–Li52": 112, "F122–Li52–Cl157": 52, "Cl157–W151–F122": 67, "Li50–F122–W151": 148, "Li52–F122–W151": 118, "Li58–F122–W151": 163, "Li74–F122–W151": 101, "Li75–F122–W151": 109}, "imaginary_wavenumber_per_cm": 26, "bonded_neighbours_Å": {"Li50": "F80 1.85, F110 1.95, F119 1.95, F120 1.96, F112 1.96", "Li52": "F123 1.85, F129 2.00, F124 2.02, F110 2.10, Cl157 2.65", "Li58": "F127 1.82, F122 1.82, F112 1.98, F129 2.01, F132 2.05", "Li74": "F135 1.84, F133 1.97, F124 2.01, F119 2.07, Cl157 2.53", "Li75": "F125 1.84, F132 1.94, F133 1.98, F120 2.05, Cl155 2.71", "F122": "Li58 1.82, W151 1.95", "W151": "F122 1.95, Cl156 2.27, Cl155 2.31, Cl154 2.33, Cl153 2.33, Cl152 2.43, Cl157 2.59", "Cl157": "Li74 2.53, Li52 2.65, W151 2.59"}, "bader_charges_e": {"Li50": 0.91, "Li52": 0.92, "Li58": 0.91, "Li74": 0.91, "Li75": 0.91, "F122": -0.71, "W151": 2.63, "Cl157": -0.62}, "gap_eV": {"r²SCAN+rVV10": 1.02, "HSE06-D3(BJ)": 1.93}, "dipole_e_Å": -0.9, "other_bonds_since_the_reactants": "Li75–Cl155 formed"}, {"state": "the path's end", "is": "a minimum", "energy_eV": -0.5, "lengths_Å": {"Cl157–Li52": 2.39, "W151–F122": 1.88, "W151–Cl157": 5.01, "F122–Li50": 6.02, "F122–Li52": 4.43, "F122–Li58": 3.29, "F122–Li74": 6.03, "F122–Li75": 5.94}, "bonded_neighbours_Å": {"Li50": "F80 1.90, F112 1.96, F119 1.96, F110 1.96, F120 1.96", "Li52": "F123 1.88, F110 2.00, F129 2.01, F124 2.04, Cl157 2.39", "Li58": "F127 1.88, F112 1.98, F129 2.03, F132 2.05, Cl157 2.39", "Li74": "F135 1.87, F119 2.00, F133 2.03, F124 2.04, Cl157 2.39", "Li75": "F125 1.88, F120 2.00, F133 2.03, F132 2.03, Cl157 2.39", "F122": "W151 1.88, Li61 2.09", "W151": "F122 1.88, Cl154 2.27, Cl155 2.28, Cl153 2.28, Cl156 2.29, Cl152 2.30", "Cl157": "Li58 2.39, Li52 2.39, Li74 2.39, Li75 2.39"}, "bader_charges_e": {"Li50": 0.91, "Li52": 0.91, "Li58": 0.91, "Li74": 0.91, "Li75": 0.91, "F122": -0.62, "W151": 2.7, "Cl157": -0.87}, "gap_eV": {"r²SCAN+rVV10": 1.37, "HSE06-D3(BJ)": 2.16}, "dipole_e_Å": -0.09, "other_bonds_since_the_reactants": "Li49–Cl152, Li58–Cl157, Li61–F122, Li74–Cl157 and Li75–Cl157 formed"}, {"state": "the surface after the step", "is": "a minimum", "lengths_Å": {"Cl157–Li52": 2.37}, "bonded_neighbours_Å": {"Li50": "F80 1.91, F112 1.96, F119 1.96, F110 1.96, F120 1.97", "Li52": "F123 1.88, F110 2.00, F129 2.04, F124 2.04, Cl157 2.37", "Li58": "F127 1.87, F112 2.00, F132 2.04, F129 2.04, Cl157 2.37", "Li74": "F135 1.88, F119 2.00, F133 2.04, F124 2.04, Cl157 2.37", "Li75": "F125 1.88, F120 2.00, F132 2.03, F133 2.04, Cl157 2.37", "Cl157": "Li58 2.37, Li74 2.37, Li52 2.37, Li75 2.37"}, "bader_charges_e": {"Li50": 0.91, "Li52": 0.91, "Li58": 0.91, "Li74": 0.91, "Li75": 0.91, "Cl157": -0.89}, "gap_eV": {"r²SCAN+rVV10": 6.58, "HSE06-D3(BJ)": 7.13}, "band_edges_from_the_vacuum_eV": {"r²SCAN+rVV10": {"highest_filled": -7.43, "lowest_empty": -0.85}, "HSE06-D3(BJ)": {"highest_filled": -8.09, "lowest_empty": -0.96}}, "dipole_e_Å": -0.3, "other_bonds_since_the_reactants": "Li58–Cl157, Li74–Cl157 and Li75–Cl157 formed"}, {"state": "the leaving gas", "is": "a molecule of WCl₅F", "lengths_Å": {"W151–F122": 1.86}, "bonded_neighbours_Å": {"F122": "W151 1.86", "W151": "F122 1.86, Cl154 2.28, Cl153 2.29, Cl156 2.29, Cl155 2.29, Cl152 2.29"}, "bader_charges_e": {"F122": -0.58, "W151": 2.72}, "homo_lumo_gap_eV": {"r²SCAN+rVV10": 2.33, "HSE06-D3(BJ)": 3.12}}]}, "structures": {"about": "Positions in Å of the reacting groups and the atoms that hold them, with the vacuum along +z. The minima and saddles are r²SCAN+rVV10's. The slab is periodic in its plane, so two bonded atoms may be printed a cell apart.", "the path's start": "Li49 1.69 10.57 13.93; Li50 6.81 7.50 11.83; Li52 5.72 5.69 14.07; Li58 4.99 8.58 14.07; Li61 2.37 7.83 13.94; Li74 8.64 6.41 14.06; Li75 7.92 9.31 14.06; F80 6.82 7.50 9.97; F110 5.82 5.83 12.03; F112 5.15 8.50 12.03; F119 8.48 6.50 12.03; F120 7.81 9.16 12.03; F122 6.80 7.49 15.01; F123 4.75 4.05 13.96; F124 7.49 4.79 13.97; F125 8.88 10.94 13.96; F127 3.37 9.56 13.96; F129 4.10 6.82 13.94; F132 6.14 10.20 13.97; F133 9.53 8.17 13.95; F135 10.26 5.43 13.96; W151 6.80 7.49 17.17; Cl152 4.80 8.59 16.57; Cl153 7.16 6.10 19.00; Cl154 6.45 8.88 19.00; Cl155 8.06 9.38 16.57; Cl156 5.53 5.59 16.58; Cl157 8.80 6.39 16.56", "the saddle": "Li49 1.69 10.57 13.94; Li50 6.82 7.49 11.82; Li52 5.72 5.62 14.13; Li58 4.90 8.65 13.98; Li61 2.36 7.83 13.95; Li74 8.68 6.35 14.09; Li75 7.92 9.41 14.05; F80 6.81 7.49 9.97; F110 5.82 5.83 12.04; F112 5.14 8.49 12.02; F119 8.48 6.49 12.04; F120 7.82 9.16 12.02; F122 5.75 8.36 15.57; F123 4.76 4.05 14.00; F124 7.52 4.72 13.91; F125 8.90 10.96 13.96; F127 3.33 9.56 13.94; F129 4.12 6.80 13.98; F132 6.17 10.26 13.89; F133 9.45 8.16 14.00; F135 10.27 5.43 13.99; W151 6.22 8.39 17.46; Cl152 4.84 10.33 16.95; Cl153 7.51 7.17 18.97; Cl154 5.99 9.55 19.46; Cl155 8.10 9.55 16.75; Cl156 4.40 7.06 17.75; Cl157 7.23 6.38 16.18", "the path's end": "Li49 1.71 10.56 13.93; Li50 6.81 7.49 11.89; Li52 5.71 5.67 14.02; Li58 4.99 8.58 14.00; Li61 2.36 7.82 13.99; Li74 8.64 6.40 14.02; Li75 7.91 9.32 14.02; F80 6.82 7.50 9.99; F110 5.81 5.81 12.03; F112 5.14 8.50 12.02; F119 8.49 6.49 12.03; F120 7.82 9.17 12.03; F122 2.51 7.94 16.07; F123 4.75 4.06 14.00; F124 7.51 4.71 13.96; F125 8.88 10.93 14.00; F127 3.39 9.57 13.95; F129 4.04 6.79 13.95; F132 6.12 10.28 13.96; F133 9.60 8.19 13.96; F135 10.24 5.44 13.99; W151 2.74 8.84 17.70; Cl152 1.50 10.56 16.80; Cl153 3.96 7.06 18.41; Cl154 2.95 9.92 19.68; Cl155 4.63 9.81 16.87; Cl156 0.80 7.84 18.40; Cl157 6.81 7.50 15.11"}, "notes_on_the_results": {"doubts": ["The path's start lies 0.78 eV above the adsorbed complex. No path up to it was converged, so a higher saddle may lie there.", "DFT also converged a saddle 0.41 eV lower, on a proposed path that it didn't follow. That may belong to only a part of the step or lead to a poorer product, or the barrier may be that much lower."]}, "run_times": ["search for a molecule's low forms with the learned potential OrbMol-v2, 2 runs (7 atoms): 17 to 19 s each on 8 vCPUs (AMD EPYC, Intel Xeon).", "search for the step's paths with the learned potential PET-MAD and D3(BJ) (157 atoms): 7,059 s on 16 vCPUs (AMD EPYC).", "r²SCAN+rVV10 relaxation, with the learned potential PET-MAD choosing the steps, 6 runs (150 to 157 atoms): 31 to 446 s each on 16 vCPUs (AMD EPYC, Intel Xeon, Intel Xeon 6975P-C).", "r²SCAN+rVV10 single point, with a search for lower electronic states, 9 runs (150 to 157 atoms): 37 to 139 s each on 16 vCPUs (AMD EPYC, Intel Xeon, Intel Xeon 6975P-C).", "r²SCAN+rVV10 relaxation of a molecule in the DFT code, with the learned potential PET-MAD choosing the steps, 3 runs (7 atoms): 17 to 27 s each on 8 vCPUs (AMD EPYC, AMD EPYC 9755).", "r²SCAN+rVV10 single point of a molecule in the DFT code, with a search for lower electronic states, 5 runs (7 atoms): 34 to 68 s each on 8 vCPUs (AMD EPYC, AMD EPYC 9755).", "r²SCAN+rVV10 search for saddles and their ends in the DFT code, with the learned potential PET-MAD choosing the steps (157 atoms): 1,287 s on 16 vCPUs (AMD EPYC).", "rev-vdW-DF2 single point of a molecule in the DFT code, with a search for lower electronic states, 4 runs (7 atoms): 25 to 42 s each on 8 vCPUs (AMD EPYC, AMD EPYC 9755).", "RPBE single point of a molecule in the DFT code, with a search for lower electronic states, 4 runs (7 atoms): 12 to 20 s each on 8 vCPUs (AMD EPYC, AMD EPYC 9755).", "HSE06-D3(BJ) single point of a molecule in the DFT code, with a search for lower electronic states, 3 runs (7 atoms): 10 to 14 s each on one H100.", "rev-vdW-DF2 single point, with a search for lower electronic states, 2 runs (150 atoms): 28 to 60 s each on 16 vCPUs (AMD EPYC).", "RPBE single point, with a search for lower electronic states, 2 runs (150 atoms): 17 to 54 s each on 16 vCPUs (AMD EPYC, Intel Xeon).", "HSE06-D3(BJ) single point, with a search for lower electronic states (150 atoms): 21 s on one H200.", "rev-vdW-DF2 single points on 4 structures in the DFT code, with a search for lower electronic states (157 atoms): 231 s on 16 vCPUs (Intel Xeon 6975P-C).", "RPBE single points on 4 structures in the DFT code, with a search for lower electronic states (157 atoms): 119 s on 16 vCPUs (AMD EPYC).", "HSE06-D3(BJ) single points on 4 structures in the DFT code, with a search for lower electronic states (157 atoms): 54 s on one H100.", "r²SCAN+rVV10 force constants by finite differences in the DFT code, 5 runs (150 to 157 atoms): 369 to 1,104 s each on 16 vCPUs (AMD EPYC, Intel Xeon 6975P-C).", "r²SCAN+rVV10 force constants by finite differences in the DFT code, 2 runs (7 atoms): 96 to 97 s each on 8 vCPUs (AMD EPYC 9755).", "search for bound states with the learned potential PET-MAD and D3(BJ) (157 atoms): 431 s on 16 vCPUs (AMD EPYC).", "ωB97M-V single point, with a search for lower electronic states (150 atoms): 25 s on one H200.", "search for low forms with the learned potential PET-MAD and D3(BJ) (150 atoms): 1,852 s on 16 vCPUs (AMD EPYC).", "HSE06-D3(BJ) single point, with a search for lower electronic states (150 atoms): 218 s on 16 vCPUs (AMD EPYC).", "ωB97M-V single point, with a search for lower electronic states (150 atoms): 741 s on 16 vCPUs (AMD EPYC).", "r²SCAN+rVV10 relaxation of a molecule in the DFT code, with the learned potential OrbMol-v2 choosing the steps, 2 runs (7 atoms): 18 to 25 s each on 16 vCPUs (AMD EPYC).", "HSE06-D3(BJ) single point of a molecule in the DFT code, with a search for lower electronic states (7 atoms): 8 s on one H200.", "ωB97M-V single point of a molecule in the DFT code, with a search for lower electronic states (7 atoms): 18 s on one H200.", "ωB97M-V single point of a molecule in the DFT code, with a search for lower electronic states (7 atoms): 15 s on one H100."]}